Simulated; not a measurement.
{"formula": "La2Ru2I", "space_group": "P6_3/mmc", "property": "electric field gradients and quadrupole couplings", "method": {"name": "r²SCAN+rVV10", "program": "dft", "known_error": "In our tests on 74 crystals, none a known magnet or with a U, 83 quadrupole couplings lay typically 10% from the measured ones, but small ones can be far off, and in four salts with nearly degenerate d orbitals Fe's Mössbauer splittings were mostly 1.6 to 3 times too large."}, "notes": ["The gradients are for atoms at rest. Vzz is the tensor's principal value of largest size. A coupling is the size of eQVzz/h, for the isotope's tabulated quadrupole moment Q (Stone, IAEA, INDC(NDS)-0833, 2021).", "Spin–orbit coupling is left out, which can move the gradients at and beside I. In our tests it moved some heavy elements' by next to nothing, and Bi's in Bi₂Se₃ by over half.", "The gradients are those of the magnetic state, whose order, uneven filling of the orbitals or slight distortion can give a site a gradient or an asymmetry that the structure's symmetry forbids. Where it makes a site's atoms differ, the largest is given. An NQR line leaves out the hyperfine field of that order, which would split it.", "The remaining notes are on the crystal's structure and ground state.", "The magnetic orders were compared without spin–orbit coupling, which is strong on Ru, and can change which is lowest.", "r²SCAN+rVV10 can give a metal moments that are too large, or that the real one lacks, and can choose the wrong order."], "caution": "Some of these results are doubtful; see the notes after them.", "values": {"sites": {"La": {"Vzz_1e21_V_per_m2": -1.09, "asymmetry": 0.0, "isotope": "139La", "quadrupole_coupling_size_MHz": 5.43, "highest_NQR_line_MHz": 1.16}, "Ru": {"Vzz_1e21_V_per_m2": 5.05, "asymmetry": 0.0, "isotope": "101Ru", "quadrupole_coupling_size_MHz": 56.1, "highest_NQR_line_MHz": 16.8}, "I": {"Vzz_1e21_V_per_m2": 6.57, "asymmetry": 0.0, "Vzz_axis": "along c", "isotope": "127I", "quadrupole_coupling_size_MHz": 109, "highest_NQR_line_MHz": 32.8}}}, "structure": {"cell": {"a": 4.315, "c": 17.721}, "sites": [["La", "4e", 0, 0, 0.1063], ["Ru", "4f", "1/3", "2/3", 0.5059], ["I", "2c", "1/3", "2/3", 0.25]], "relaxed_in": "r²SCAN+rVV10", "starting_structure": "a calculated one from the Materials Project"}, "ground_state": {"method": "r²SCAN+rVV10", "program": "dft", "energy_above_hull_meV_per_atom": 1, "magnetic_order": "ferromagnetic", "kind_of_order_is_decided_in_this_method": false}, "notes_on_the_results": {"notes": ["By Löwdin's projections, I's p orbital along the axis of Vzz holds 1.72 electrons, and the two across it 1.80 each on average. These counts move charge from anions to cations, so they compare only between sites with like neighbours, and to about 0.03 electron. In our tests an imbalance of under 0.2 electron followed the gradient poorly.", "At La and Ru, a coarser mesh of k-points may change the gradient by up to a quarter, or by 0.04 × 10²¹ V/m² where it is small.", "The remaining notes are on the crystal's structure and ground state.", "The magnetic order is undecided, since the lowest states are too close to rank with confidence."]}, "run_times": {"this_property": ["r²SCAN+rVV10 single point with electric field gradients, 2 runs (10 atoms, spin-polarised): 67 s (900 k-points) and 89 s (1,805 k-points) on 16 vCPUs (Intel Xeon).", "r²SCAN+rVV10 single point (10 atoms, 432 k-points, spin-polarised): 50 s on 16 vCPUs (Intel Xeon).", "Together these used 55 vCPU-minutes."]}}